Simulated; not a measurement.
{"formula": "Zn4SeS3", "space_group": "P-43m", "property": "shifts of the vibrations at Γ with pressure", "method": {"name": "harmonic modes at Γ, from force constants by perturbation theory in r²SCAN, in cells with 2% less and more volume, with the shape and atoms relaxed", "program": "The DFT code, with our own scripts for the modes and their slopes", "known_error": "In our tests on 14 insulators without moments, half of 62 measured slopes, all under 10 cm⁻¹ per GPa, were met within 0.4, and nine in ten within 1.1."}, "notes": ["A Grüneisen parameter is −d ln ν/d ln V, and a slope is that times the frequency over the bulk modulus, both at zero pressure and 0 K.", "In our tests, two codes' Grüneisen parameters differed by up to 0.15 for lines above 170 cm⁻¹, and mostly by up to 0.4 for those from 90 to 150, and none under 90 was compared. For a line near 90 cm⁻¹ that pressure softens fast, they were −5.9 and −4.4.", "Polar modes are taken at their transverse frequencies.", "The remaining notes are on the crystal's structure and ground state.", "The gap in r²SCAN is typically 20 to 30% too narrow, by our tests."], "structure": {"cell": {"a": 5.459}, "sites": [["Zn", "4e", 0.2563, 0.2563, 0.2563], ["Se", "1a", 0, 0, 0], ["S", "3c", 0, 0.5, 0.5]], "relaxed_in": "r²SCAN", "starting_structure": "an ordered model of a disordered alloy, made by putting other elements into a structure from the Materials Project or the Crystallography Open Database and relaxing it with the learned potential PET-OMat"}, "values": {"highest_mode_slope_cm-1_per_GPa": 6.0, "highest_mode_gruneisen_parameter": 1.44, "least_gruneisen_parameter_of_modes_from_50_cm-1": -0.9, "modes": [{"frequency_cm-1": 85, "symmetry": "T2", "allowed_in": "Raman and infrared", "gruneisen_parameter": -0.9, "slope_cm-1_per_GPa": -1.0, "kinetic_energy_and_motion": "Zn 73%, Se 19%"}, {"frequency_cm-1": 90, "symmetry": "T1", "allowed_in": "neither Raman nor infrared", "gruneisen_parameter": -0.6, "slope_cm-1_per_GPa": -0.7, "kinetic_energy_and_motion": "Zn 84%, S 16%"}, {"frequency_cm-1": 207, "symmetry": "E", "allowed_in": "Raman", "gruneisen_parameter": 1.12, "slope_cm-1_per_GPa": 3.1, "kinetic_energy_and_motion": "Zn 100%"}, {"frequency_cm-1": 212, "symmetry": "A1", "allowed_in": "Raman", "gruneisen_parameter": 0.99, "slope_cm-1_per_GPa": 2.8, "kinetic_energy_and_motion": "Zn 100%; stretches Zn–Se"}, {"frequency_cm-1": 220, "symmetry": "T2", "allowed_in": "Raman and infrared", "gruneisen_parameter": 1.67, "slope_cm-1_per_GPa": 4.9, "kinetic_energy_and_motion": "Se 59%, Zn 40%; stretches Zn–Se"}, {"frequency_cm-1": 278, "symmetry": "T2", "allowed_in": "Raman and infrared", "gruneisen_parameter": 1.84, "slope_cm-1_per_GPa": 6.8, "kinetic_energy_and_motion": "S 73%, Zn 24%; stretches Zn–S"}, {"frequency_cm-1": 301, "symmetry": "T1", "allowed_in": "neither Raman nor infrared", "gruneisen_parameter": 1.76, "slope_cm-1_per_GPa": 7.1, "kinetic_energy_and_motion": "S 84%, Zn 16%; stretches Zn–S"}, {"frequency_cm-1": 312, "symmetry": "T2", "allowed_in": "Raman and infrared", "gruneisen_parameter": 1.44, "slope_cm-1_per_GPa": 6.0, "kinetic_energy_and_motion": "S 97%; stretches Zn–S"}], "bulk_modulus_GPa": 75}, "ground_state": {"method": "r²SCAN", "program": "dft", "energy_above_hull_meV_per_atom": 8, "magnetic_order": "none"}, "notes_on_the_results": {"notes": ["A separate calculation of its harmonic spectrum, by frozen waves, found no imaginary mode at its own wavevectors."]}, "run_times": {"this_property": ["r²SCAN relaxation in a fixed cell, 3 runs (8 atoms, 256 k-points, 2 steps): 10 to 11 s each on 4 vCPUs (AMD EPYC), summing to 31 s.", "r²SCAN DFPT Γ-point phonons with their ground state, 3 runs (8 atoms, 5×5×5 k-mesh): 11 to 15 s each on 16 vCPUs (AMD EPYC), summing to 38 s.", "Together these used 12 vCPU-minutes."]}}